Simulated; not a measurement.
{"formula": "YHfIrO6", "space_group": "P-31c", "property": "a calculation that gave no result", "of": {"calculation": "magnetocrystalline anisotropy", "settings": {"functional": "r2SCAN", "self-consistent": false}}, "method": {"name": "magnetocrystalline anisotropy, for the crystal as relaxed in r²SCAN", "program": "dft"}, "notes": ["The remaining notes are on the crystal's structure and ground state.", "The magnetic orders were compared without spin–orbit coupling, which is strong on Ir, and can change which is lowest.", "r²SCAN can choose the wrong magnetic order, or give one to a crystal that really has none."], "caution": "The crystal's structure or ground state is in some doubt; see the notes after the results.", "structure": {"cell": {"a": 5.251, "c": 9.773}, "sites": [["Y", "2b", 0, 0, 0], ["Hf", "2c", "1/3", "2/3", 0.25], ["Ir", "2d", "2/3", "1/3", 0.25], ["O", "12i", 0.0161, 0.3604, 0.6375]], "relaxed_in": "r²SCAN", "starting_structure": "a calculated one from the Alexandria database"}, "ground_state": {"method": "r²SCAN", "program": "dft", "energy_above_hull_meV_per_atom": 95, "magnetic_order": "antiferromagnetic"}, "notes_on_the_results": {"notes": ["The anisotropy is not settled, since second variation couldn't be solved, and self-consistent runs alone aren't made for an order of so low a symmetry. The finest k-mesh has 75 points, with a smearing of 0.05 eV.", "The remaining notes are on the crystal's structure and ground state.", "A distortion to a lower symmetry strains the crystal by up to 0.7% and shifts atoms by up to 0.06 Å, which is averaged out in the structure that is given.", "Without a U, the gap in r²SCAN of a compound with moments on an open d shell can be several times too narrow.", "By the formula's charges, its Ir has four 5d electrons, and in an octahedron spin–orbit coupling usually leaves such an ion with no moment (J = 0). So the real crystal may well have no moments on Ir, and no order of them. In our tests K₂OsBr₆ and Ba₂YIrO₆ kept their moments even with the coupling, though both are really non-magnetic (Warzanowski et al., doi:10.1103/PhysRevB.108.125120, 2023; and Hammerath et al., arXiv:1707.06027, 2017)."]}, "run_times": {"this_calculation": ["r²SCAN single point with force-theorem magnetic anisotropy, stopped by an error (18 atoms, 75 k-points, spin-polarised): 64 s on 16 vCPUs (AMD EPYC).", "r²SCAN single point (18 atoms, 75 k-points, spin-polarised): 34 s on 16 vCPUs (AMD EPYC).", "pymatgen, Ewald sums of magnetic dipoles: 1 s on 4 vCPUs (Intel Xeon).", "Together these used 26 vCPU-minutes."]}}